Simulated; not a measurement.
{"formula": "CuGaTeSe", "space_group": "I2_12_12_1", "property": "relaxed structure and formation energy", "method": {"name": "r²SCAN+rVV10", "program": "dft", "known_error": "On compounds with a large volume per atom in our tests, it missed measured formation enthalpies by 0.06 eV per atom and volumes by 1.7% on average. Its competing phases and elements may have used one too. Put on one zero, their energies agreed within 0.13 meV per atom in nine of ten, but about one magnetic run in fifty ended in another state."}, "notes": ["A learned potential took the relaxation's first steps, and DFT finished it. No distortion of lower symmetry was looked for, except any that an order of spins or orbitals brings, so the crystal may be unstable against one.", "The values with spin–orbit coupling rest on a further run, with no atom moved. All the others leave it out.", "The hull is built from a list of measured and predicted phases of these elements, in the same method. Most of those were relaxed by a learned potential and then loosely by DFT, which in a few left the potential's cell as it was.", "In our tests the cohesive energies of 22 transition metals missed by 0.4 eV per atom on average, and a compound carries its elements' errors in proportion.", "The formation energy is relative to fcc Cu, α-Ga, trigonal Te and trigonal Se.", "Our list of phases has no other structure of this formula, so none was compared.", "The relaxed crystal is itself among the listed phases, one from the Materials Project.", "r²SCAN+rVV10 puts Cu's and Ag's filled d levels too high, so such a compound's gap is typically 0.6 to 1.1 eV too narrow, and can close.", "With spin–orbit coupling a gap in r²SCAN+rVV10 is usually too narrow, so it needn't be nearer the real one than the gap without."], "caution": "Some of these results are doubtful; see the notes after them.", "values": {"formation_energy_eV_per_atom": -0.417, "energy_above_hull_meV_per_atom": 24, "cohesive_energy_eV_per_atom": 3.51, "band_gap_eV": 0.56, "gap_is_direct": true, "least_direct_gap_eV": 0.56, "density_g_per_cm3": 5.84, "volume_Å3_per_atom": 24.17, "magnetic_order": "none", "formation_energy_with_spin_orbit_eV_per_atom": -0.411, "band_gap_with_spin_orbit_eV": 0.44, "least_direct_gap_with_spin_orbit_eV": 0.44, "dimensions_of_bonding": 3, "is_polar": false, "nearest_neighbours_Å": {"Cu–Se": 2.42, "Ga–Se": 2.46, "Cu–Te": 2.54}, "neighbours": {"Cu": "2 Se at 2.42 Å and 2 Te at 2.54 Å [CuSe₂Te₂ tetrahedron, angles 103 to 116°]", "Ga": "2 Se at 2.46 Å and 2 Te at 2.60 Å [GaSe₂Te₂ tetrahedron]", "Te": "2 Cu at 2.54 Å and 2 Ga at 2.60 Å", "Se": "2 Cu at 2.42 Å and 2 Ga at 2.46 Å"}, "shortest_distances_of_other_pairs_Å": {"Cu–Cu": 3.87, "Cu–Ga": 3.93, "Ga–Ga": 3.97}, "lowest_mixture_of_other_formulas": [{"formula": "CuGaSe2", "space_group": "I-42d", "share_of_atoms": 0.5, "formation_energy_eV_per_atom": -0.561, "structure_is_from": "the Materials Project"}, {"formula": "CuGaTe2", "space_group": "I-42d", "share_of_atoms": 0.5, "formation_energy_eV_per_atom": -0.32, "structure_is_from": "the Materials Project"}], "energy_above_that_mixture_meV_per_atom": 24}, "measured": ["Measured on CuGaSeTe (I-42d): band gap 1.4 eV (film, optical transmittance and reflectance).", "Measured on CuGaSeTe (I-42d): band gap 1.5 eV (film, optical transmittance and reflectance)."], "structure": {"cell": {"a": 5.789, "b": 5.816, "c": 11.484}, "sites": [["Cu", "4c", 0, 0.25, 0.1121], ["Ga", "4c", 0, 0.25, 0.6184], ["Te", "4a", 0.7656, 0, 0.25], ["Se", "4b", 0.25, 0.0001, 0]], "relaxed_in": "r²SCAN+rVV10", "before_relaxation": {"source": "a calculated one from the Materials Project", "space_group": "I2_12_12_1", "cell": {"a": 5.885, "b": 5.899, "c": 11.662}, "sites": [["Cu", "4c", 0, 0.25, 0.1158], ["Ga", "4c", 0, 0.25, 0.6163], ["Te", "4a", 0.7635, 0, 0.25], ["Se", "4b", 0.25, 0.0059, 0]]}}, "notes_on_the_results": {"notes": ["With a gap as narrow as this crystal's, r²SCAN+rVV10 can put the wrong valley lowest, as it does in Ge.", "Through its 2 Te and 2 Se, Cu shares corners with 4 Cu (Cu–Se/Te–Cu 106 to 115°) and 8 Ga. Through its 2 Te and 2 Se, Ga shares corners with 8 Cu and 4 Ga (Ga–Se/Te–Ga 108°).", "No moments survive from a start with parallel spins.", "The band gap is direct, at Γ."]}, "run_times": {"relaxation_and_ground_state": ["The learned potential PET-MAD, first guess at the structure, which DFT may not use (8 atoms): 13 s on 4 vCPUs (Intel Xeon).", "r²SCAN+rVV10 single point, 4 runs (8 atoms): from 9 s (72 k-points) to 26 s (256 k-points) on 4 vCPUs (AMD EPYC), summing to 70 s.", "r²SCAN+rVV10 relaxation (8 atoms, 96 k-points, 7 steps): 45 s on 4 vCPUs (Intel Xeon).", "r²SCAN+rVV10 single point with band energies (8 atoms, 128 k-points, bands at 115 k-points): 13 s on 16 vCPUs (AMD EPYC).", "r²SCAN+rVV10 single point with band energies (8 atoms, 128 k-points, bands at 4 k-points): 29 s on 4 vCPUs (Intel Xeon).", "r²SCAN+rVV10+SOC single point with band energies, 2 runs (8 atoms, 72 k-points): 15 s (bands at 10 k-points) and 18 s (with a search for the band edges over many further k-points) on 16 vCPUs (AMD EPYC).", "Together these used 23 vCPU-minutes."]}}